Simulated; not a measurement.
{"material": "amorphous SiO₂/largely crystalline HfO₂ with an oxide layer of 75% Zr and 25% Sc", "family": "dipole layers between amorphous silica and largely crystalline hafnia", "design": {"dopant": "Zr", "codopant": "Sc", "share": 25}, "added_cations_1e14_per_cm2": {"Sc": 1.81, "Zr": 5.44}, "method": "Learned potentials made this structure. NEP89 quenched the two films, and PET-MAD relaxed them, and then, with every mass set to 25 u, melted the middle of the stack at 5000 K, held it at 3200 K for 4.5 ps, cooled it to 1400 K in 9 ps and then to 100 K, and relaxed it. r²SCAN at 500 eV (PAW, Γ point, dipole correction) then relaxed it for up to 12 steps, towards 0.12 eV/Å. Atoms tagged 0 stayed where the potentials put them, and those tagged 2 moved as one body. The undoped stacks' and crystalline oxides' values were calculated beforehand in the DFT code, with the same PAW files. A threshold shift is the vacuum step of a blank, which is the same stack with a layer of HfO₂, less this stack's.", "check_against_measurements": "This method missed its check: for six elements, differences between mean shifts were 0.32 V off, where 0.25 was allowed and predicting no change gives 0.44. That supports a large change's direction, and not its size. The other quantities are unchecked. Measured with Sc alone, in other stacks: −0.05 V for a whole film of its oxide, with fixed charge taken out (Adachi et al., ECS Transactions 11(4), 157, 2007). No measured shift was compared for Zr.", "limits": "There is no silicon channel, gate metal or fixed charge, and the layer was put at the interface by hand. The potentials have no explicit long-range electrostatics. PET-MAD's energies favour large dipoles more than r²SCAN's do, so it probably exaggerates differences between layers. The slab's free faces can set its gap. The melt's height is fixed by an assumed volume for each oxide, which the added thickness mostly repeats.", "note": "This is one small glass. Its step scatters from glass to glass by 0.6 to 1.2 V, depending on the layer, so only the mean of many is a prediction. A state's shares are as the DFT code divides it among the atoms, and another division would give other shares.", "zero_of_the_shifts": "The blank only adds HfO₂ to HfO₂, which should shift nothing, yet its vacuum step lies 0.26 ± 0.05 V from that of the stack with no layer, for an unknown cause. So the zero of these shifts is unsure by about that much, and those from the blank were mostly more negative than the measured ones. This layer's mean shift is negative from the blank and positive from the stack with no layer, so the calculation doesn't show which way it moves a threshold.", "threshold_shift_of_all_cells_V": {"mean": -0.095, "standard_error": 0.066, "cells": 127, "mean_from_the_stack_with_no_layer": 0.167}, "r2SCAN": {"vacuum_step_hafnia_less_silica_eV": -2.349, "slab_gap_eV": 3.97, "highest_filled_state_shares": {"O": 0.94, "Si": 0.01, "Hf": 0.0, "Sc": 0.01, "Zr": 0.03}, "lowest_empty_state_shares": {"O": 0.4, "Si": 0.0, "Hf": 0.6, "Sc": 0.0, "Zr": 0.0}, "threshold_shift_V": 0.404, "largest_force_left_eV_per_angstrom": 0.251, "dopants": {"Sc": {"effective_coordination_number": 4.07, "oxygen_bond_angstrom": 1.999, "share_of_its_oxygens_on_Si": 0.29, "share_of_its_oxygens_on_Hf": 0.0}, "Zr": {"effective_coordination_number": 5.03, "oxygen_bond_angstrom": 2.065, "share_of_its_oxygens_on_Si": 0.25, "share_of_its_oxygens_on_Hf": 0.5}}, "Si_O_Si_bridges": 44, "oxygens_on_one_Si": 8, "O_O_bonds": 0}, "structure_from_the_learned_potentials": {"cell_angstrom": [10.5, 10.5, 29.0], "elements": "O O O O O Si Si O Si Si Si Si O O O O O O Si O O O Si O Si Si O Si Si O O O O O O Si O O O O Si O O O O Si Si Si O O O Si Si Si O O O O O O O Si O O O Si O O Si Si O O Hf Hf O Hf Hf O Hf O O O O O Hf O O O O Hf O O Hf Hf Hf Hf Hf O Hf O O Hf Hf O O O O O O O O Hf O O Hf O Hf O O O O O Hf O O Hf O O O O O Hf O O O O Hf O Hf O O O Hf O O Sc Zr Zr Zr Zr O Zr O O O O O O O O O O Zr O O O Sc", "tags": "11100010101011010011110001001100010111001110101101010011110111000111000021212112221112111112212111112221211122222222222121111112212221112112122211111111111111111111111", "positions_angstrom": [[7.43, 0.656, 9.87], [1.165, 7.919, 9.55], [10.37, 0.125, 14.519], [3.056, 2.138, 5.224], [9.836, 2.84, 7.516], [6.588, 8.017, 8.473], [1.464, 6.111, 12.691], [6.633, 6.939, 7.269], [2.727, 8.239, 9.247], [5.746, 5.693, 6.781], [5.545, 3.355, 11.366], [9.728, 3.36, 5.962], [8.804, 9.187, 10.596], [2.673, 2.536, 14.374], [7.892, 8.933, 8.318], [2.406, 0.27, 11.098], [4.562, 0.267, 6.391], [6.863, 2.815, 7.456], [6.962, 5.629, 12.675], [1.726, 2.666, 11.842], [8.059, 4.668, 13.364], [6.706, 7.503, 9.984], [1.737, 2.535, 6.057], [1.404, 1.349, 7.133], [3.181, 6.99, 6.636], [0.344, 6.524, 9.794], [0.522, 5.616, 8.465], [4.098, 9.515, 7.257], [8.167, 7.628, 10.739], [3.768, 9.535, 13.07], [2.936, 9.624, 8.409], [5.341, 8.984, 8.146], [10.031, 4.957, 6.087], [10.342, 0.852, 11.649], [1.696, 6.51, 6.235], [1.204, 1.374, 11.036], [3.582, 8.472, 10.598], [8.843, 6.963, 15.389], [3.284, 7.019, 8.271], [5.412, 4.876, 8.142], [3.687, 9.856, 11.455], [0.771, 1.764, 9.521], [6.236, 4.806, 11.471], [1.871, 3.975, 6.826], [4.234, 3.207, 12.276], [6.883, 3.196, 5.862], [2.993, 8.33, 13.91], [2.742, 3.295, 12.932], [3.531, 8.483, 6.135], [2.401, 4.86, 13.012], [0.426, 2.668, 5.101], [4.855, 6.103, 15.048], [5.512, 3.273, 8.256], [0.095, 1.511, 8.089], [9.254, 6.737, 9.952], [7.749, 6.963, 12.153], [0.848, 5.888, 11.198], [0.414, 6.289, 13.931], [6.562, 4.777, 5.732], [5.053, 0.128, 11.033], [7.185, 10.391, 12.538], [8.5, 10.121, 9.187], [9.449, 0.382, 7.991], [4.343, 6.039, 6.056], [8.344, 2.953, 5.254], [6.559, 0.676, 11.265], [5.33, 2.94, 9.81], [3.973, 4.79, 15.324], [0.892, 5.282, 6.927], [4.426, 1.811, 6.014], [4.299, 2.592, 7.438], [5.72, 2.302, 5.166], [7.415, 1.77, 23.469], [0.391, 2.784, 19.823], [2.162, 0.627, 23.888], [0.453, 8.109, 19.704], [3.915, 1.777, 23.468], [9.85, 1.557, 17.101], [9.139, 10.487, 18.112], [2.16, 5.88, 23.896], [0.412, 3.03, 21.89], [9.162, 8.32, 23.837], [5.663, 3.79, 17.01], [7.576, 6.616, 18.107], [3.927, 2.825, 19.712], [5.667, 0.626, 23.891], [5.751, 6.901, 19.874], [2.044, 1.609, 19.671], [3.265, 3.82, 18.014], [7.517, 2.61, 19.868], [9.146, 9.383, 20.066], [0.41, 5.555, 22.081], [3.91, 7.03, 23.466], [2.398, 0.15, 18.328], [9.163, 9.688, 22.359], [5.764, 5.443, 18.259], [7.503, 7.934, 19.81], [5.396, 4.22, 20.046], [9.238, 5.313, 18.504], [7.23, 9.237, 18.2], [9.16, 5.878, 23.899], [0.412, 1.773, 23.469], [5.664, 9.691, 22.363], [6.449, 9.356, 15.381], [5.662, 5.882, 23.895], [2.241, 9.396, 20.185], [5.666, 9.403, 20.277], [2.17, 4.152, 20.28], [7.415, 0.305, 22.071], [5.662, 3.068, 23.843], [9.163, 3.065, 23.851], [2.162, 9.694, 22.36], [2.159, 8.321, 23.832], [0.412, 8.281, 21.879], [7.413, 7.027, 23.468], [0.412, 0.308, 22.073], [9.162, 4.437, 22.376], [7.422, 3.028, 21.89], [5.659, 8.323, 23.838], [2.161, 1.344, 16.668], [3.913, 8.282, 21.88], [9.15, 9.211, 16.518], [2.084, 5.421, 18.649], [2.124, 6.891, 20.07], [5.739, 1.608, 20.105], [5.666, 0.125, 18.686], [9.238, 6.831, 19.972], [7.417, 8.277, 21.881], [3.911, 5.554, 22.083], [4.179, 1.41, 18.176], [3.916, 0.308, 22.075], [5.662, 4.442, 22.373], [2.164, 3.068, 23.843], [5.846, 5.994, 13.765], [9.254, 4.135, 20.28], [9.267, 1.562, 19.747], [0.411, 7.029, 23.465], [5.379, 1.777, 15.582], [3.929, 7.926, 19.767], [9.161, 0.622, 23.889], [3.866, 6.377, 18.305], [7.414, 5.554, 22.082], [2.16, 4.441, 22.372], [3.914, 3.03, 21.886], [9.658, 8.562, 13.165], [9.238, 10.387, 12.823], [3.848, 2.907, 16.166], [9.447, 5.034, 14.682], [7.37, 2.774, 16.499], [10.364, 8.457, 14.918], [1.857, 8.795, 14.944], [0.539, 1.704, 15.471], [7.517, 4.066, 18.565], [6.542, 2.182, 11.887], [0.422, 4.084, 18.3], [2.331, 7.464, 12.704], [7.296, 1.334, 18.04], [4.006, 7.44, 14.771], [0.571, 9.686, 18.281], [0.459, 6.645, 18.117], [0.079, 3.429, 14.694], [4.014, 9.342, 18.249], [7.403, 7.992, 16.359], [5.827, 6.472, 16.333], [7.897, 1.644, 14.968], [8.679, 4.428, 16.468], [6.376, 0.532, 14.41]]}, "structure_after_r2SCAN": {"cell_angstrom": [10.5, 10.5, 29.0], "elements": "O O O O O Si Si O Si Si Si Si O O O O O O Si O O O Si O Si Si O Si Si O O O O O O Si O O O O Si O O O O Si Si Si O O O Si Si Si O O O O O O O Si O O O Si O O Si Si O O Hf Hf O Hf Hf O Hf O O O O O Hf O O O O Hf O O Hf Hf Hf Hf Hf O Hf O O Hf Hf O O O O O O O O Hf O O Hf O Hf O O O O O Hf O O Hf O O O O O Hf O O O O Hf O Hf O O O Hf O O Sc Zr Zr Zr Zr O Zr O O O O O O O O O O Zr O O O Sc", "tags": "11100010101011010011110001001100010111001110101101010011110111000111000021212112221112111112212111112221211122222222222121111112212221112112122211111111111111111111111", "positions_angstrom": [[7.438, 0.621, 9.8], [1.212, 7.915, 9.604], [10.771, 0.06, 14.532], [3.056, 2.138, 5.224], [9.836, 2.84, 7.516], [6.588, 8.017, 8.473], [1.708, 6.02, 12.573], [6.633, 6.939, 7.269], [2.759, 8.24, 9.249], [5.746, 5.693, 6.781], [5.698, 3.331, 11.322], [9.728, 3.36, 5.962], [8.915, 9.18, 10.517], [2.866, 2.406, 14.33], [7.892, 8.933, 8.318], [2.386, 0.129, 11.225], [4.562, 0.267, 6.391], [6.863, 2.815, 7.456], [7.154, 5.565, 12.561], [1.987, 2.59, 11.74], [8.34, 4.628, 13.132], [6.778, 7.502, 9.982], [1.737, 2.535, 6.057], [1.404, 1.349, 7.133], [3.181, 6.99, 6.636], [0.423, 6.498, 9.807], [0.522, 5.616, 8.465], [4.098, 9.515, 7.257], [8.242, 7.666, 10.746], [4.033, 9.419, 13.05], [2.936, 9.624, 8.409], [5.341, 8.984, 8.146], [10.031, 4.957, 6.087], [10.396, 1.002, 11.851], [1.696, 6.51, 6.235], [1.246, 1.311, 11.085], [3.681, 8.473, 10.556], [9.169, 6.77, 15.297], [3.284, 7.019, 8.271], [5.412, 4.876, 8.142], [3.768, 9.826, 11.451], [0.76, 1.618, 9.56], [6.415, 4.775, 11.349], [1.871, 3.975, 6.826], [4.466, 3.2, 12.347], [6.883, 3.196, 5.862], [3.276, 8.164, 13.853], [2.937, 3.197, 12.892], [3.531, 8.483, 6.135], [2.538, 4.744, 13.047], [0.426, 2.668, 5.101], [5.104, 5.902, 14.999], [5.512, 3.273, 8.256], [0.095, 1.511, 8.089], [9.354, 6.684, 10.1], [7.784, 7.012, 12.168], [1.098, 5.773, 11.097], [0.582, 6.307, 13.719], [6.562, 4.777, 5.732], [5.062, 0.199, 11.018], [7.229, 10.288, 12.422], [8.537, 10.101, 9.163], [9.449, 0.382, 7.991], [4.343, 6.039, 6.056], [8.344, 2.953, 5.254], [6.615, 0.647, 11.202], [5.327, 2.921, 9.803], [4.214, 4.614, 15.353], [0.892, 5.282, 6.927], [4.426, 1.811, 6.014], [4.299, 2.592, 7.438], [5.72, 2.302, 5.166], [7.81, 1.476, 23.32], [0.772, 2.542, 19.679], [2.557, 0.332, 23.74], [0.818, 7.865, 19.542], [4.309, 1.482, 23.32], [9.934, 1.433, 16.82], [9.464, 10.273, 17.955], [2.554, 5.586, 23.748], [0.806, 2.735, 21.741], [9.557, 8.025, 23.689], [6.167, 3.418, 16.735], [7.946, 6.324, 17.959], [4.317, 2.524, 19.608], [6.062, 0.332, 23.743], [6.138, 6.576, 19.711], [2.428, 1.352, 19.58], [3.81, 3.62, 17.962], [7.849, 2.36, 19.698], [9.52, 9.117, 19.928], [0.804, 5.261, 21.933], [4.305, 6.736, 23.317], [2.762, -0.101, 18.217], [9.558, 9.393, 22.211], [6.14, 5.097, 18.058], [7.869, 7.638, 19.67], [5.883, 3.863, 19.916], [9.633, 5.06, 18.336], [7.607, 8.971, 18.089], [9.555, 5.584, 23.75], [0.806, 1.478, 23.32], [6.058, 9.397, 22.214], [6.641, 9.013, 15.342], [6.057, 5.588, 23.747], [2.607, 9.13, 20.029], [6.047, 9.092, 20.127], [2.554, 3.894, 20.136], [7.809, 0.01, 21.922], [6.056, 2.774, 23.694], [9.558, 2.77, 23.703], [2.556, 9.399, 22.211], [2.554, 8.027, 23.683], [0.806, 7.987, 21.73], [7.808, 6.733, 23.32], [0.806, 0.014, 21.925], [9.556, 4.143, 22.228], [7.816, 2.733, 21.741], [6.053, 8.028, 23.689], [2.434, 1.239, 16.686], [4.308, 7.988, 21.731], [9.43, 9.043, 16.365], [2.484, 5.182, 18.518], [2.498, 6.635, 19.927], [6.115, 1.284, 19.988], [6.026, -0.154, 18.54], [9.623, 6.568, 19.81], [7.812, 7.982, 21.733], [4.306, 5.26, 21.934], [4.531, 1.139, 18.076], [4.31, 0.014, 21.927], [6.057, 4.148, 22.225], [2.559, 2.773, 23.695], [6.066, 5.713, 13.723], [9.661, 3.886, 20.122], [9.656, 1.331, 19.542], [0.805, 6.735, 23.317], [5.394, 1.284, 15.426], [4.33, 7.644, 19.612], [9.556, 0.327, 23.741], [4.251, 6.128, 18.18], [7.809, 5.26, 21.933], [2.554, 4.146, 22.224], [4.309, 2.736, 21.738], [9.611, 8.755, 13.184], [9.243, 10.678, 13.127], [4.208, 2.659, 16.084], [9.723, 4.921, 14.461], [7.955, 2.441, 16.284], [10.589, 8.362, 14.732], [2.113, 8.62, 14.849], [0.95, 1.646, 15.351], [7.932, 3.799, 18.39], [6.719, 2.161, 11.78], [0.838, 3.813, 18.12], [2.66, 7.312, 12.617], [7.619, 1.065, 17.899], [4.286, 7.264, 14.714], [0.907, 9.504, 18.132], [0.848, 6.403, 17.979], [0.279, 3.266, 14.456], [4.375, 9.077, 18.114], [7.727, 7.736, 16.276], [6.134, 6.229, 16.252], [8.03, 1.244, 14.663], [9.056, 4.208, 16.27], [6.333, 0.073, 14.278]]}, "run_times": ["melt and quench of 2 cells with the learned potential PET-MAD, 64 runs (167 atoms): 2,352 to 5,204 s each on 4 vCPUs (AMD EPYC, Intel Xeon).", "r²SCAN relaxation, 128 runs (167 atoms): 99 to 1,208 s each on 16 vCPUs (AMD EPYC, Intel Xeon).", "HSE06 single point, 4 runs (167 atoms): 460 to 646 s each on 16 vCPUs (AMD EPYC)."]}